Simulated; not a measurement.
{"formula": "Ga2HfF6", "space_group": "P-3m1", "property": "relaxed structure and formation energy", "method": {"name": "r²SCAN+rVV10", "program": "dft", "known_error": "On layered crystals in our tests, it missed measured formation enthalpies by 0.08 eV per atom and volumes by 1.9% on average; but in 131 F-rich crystals, r²SCAN+rVV10, mostly without a U, made every volume smaller than the measured one, by 6% on average. Its competing phases and elements may have used one too. Put on one zero, their energies agreed within 0.13 meV per atom in nine of ten, but about one magnetic run in fifty ended in another state."}, "notes": ["The values with spin–orbit coupling rest on a further run, with no atom moved. All the others leave it out.", "The hull is built from a list of measured and predicted phases of these elements, in the same method. Most of those were relaxed by a learned potential and then loosely by DFT, which in a few left the potential's cell as it was.", "In our tests the cohesive energies of 22 transition metals missed by 0.4 eV per atom on average, and a compound carries its elements' errors in proportion.", "Our list of phases has no other structure of this formula, so none was compared.", "The gap of a halide in r²SCAN+rVV10 is typically 25 to 35% too narrow, by our tests."], "structure": {"cell": {"a": 5.555, "c": 6.119}, "sites": [["Ga", "2d", "1/3", "2/3", 0.4191], ["Hf", "1a", 0, 0, 0], ["F", "6i", 0.1687, 0.8313, 0.1905]], "relaxed_in": "r²SCAN+rVV10", "before_relaxation": {"source": "a calculated one from the Alexandria database", "space_group": "P-3m1", "cell": {"a": 5.968, "c": 5.495}, "sites": [["Ga", "2d", "1/3", "2/3", 0.4541], ["Hf", "1a", 0, 0, 0], ["F", "6i", 0.1595, 0.8405, 0.2096]]}}, "values": {"formation_energy_eV_per_atom": -2.984, "energy_above_hull_meV_per_atom": 177, "cohesive_energy_eV_per_atom": 4.99, "band_gap_eV": 2.09, "gap_is_direct": false, "least_direct_gap_eV": 3.13, "density_g_per_cm3": 4.39, "volume_Å3_per_atom": 18.17, "magnetic_order": "none", "formation_energy_with_spin_orbit_eV_per_atom": -2.981, "band_gap_with_spin_orbit_eV": 2.09, "least_direct_gap_with_spin_orbit_eV": 3.07, "dimensions_of_bonding": 2, "is_polar": false, "nearest_neighbours_Å": {"Hf–F": 2.0, "Ga–F": 2.11}, "neighbours": {"Ga": "3 F at 2.11 Å [GaF₃ trigonal pyramid]", "Hf": "6 F at 2.00 Å [HfF₆ octahedron]", "F": "1 Hf at 2.00 Å and 1 Ga at 2.11 Å (Hf–F–Ga 174°)"}, "shortest_distances_of_other_pairs_Å": {"Ga–Ga": 3.36}, "lowest_mixture_of_other_formulas": [{"formula": "HfF4", "space_group": "P2_1/c", "share_of_atoms": 0.556, "formation_energy_eV_per_atom": -4.119, "structure_is_by_analogy": true}, {"formula": "GaF3", "space_group": "R-3c", "share_of_atoms": 0.296, "formation_energy_eV_per_atom": -2.944, "structure_is_from": "the Materials Project"}, {"formula": "Ga", "share_of_atoms": 0.148}], "energy_above_that_mixture_meV_per_atom": 177}, "notes_on_the_results": {"notes": ["DFT reaches this structure both by itself and after a learned potential has taken the relaxation's first steps. No distortion of lower symmetry was looked for, except any that an order of spins or orbitals brings, so the crystal may be unstable against one.", "Through its 3 F, Ga shares corners with 3 Hf. Through its 6 F, Hf shares corners with 6 Ga.", "The strongest bonds, judged by their lengths, form layers, and the shortest contact between those is Ga–Ga at 3.36 Å.", "The formation energy is relative to α-Ga, hcp Hf and F₂ molecules.", "The HfF₄ in the mixture lies 9 meV per atom below a measured form, which is in space group C2/c (COD 1539700).", "No moments survive from a start with parallel spins.", "The band gap is indirect, from Γ to K. The least direct gap lies at Γ."]}, "run_times": {"relaxation_and_ground_state": ["The learned potential PET-MAD, first guess at the structure, which DFT may not use (9 atoms): 13 s on 4 vCPUs (AMD EPYC).", "r²SCAN+rVV10 single point, 3 runs (9 atoms): from 5 s (48 k-points) to 10 s (80 k-points, spin-polarised) on 4 vCPUs (AMD EPYC), summing to 24 s.", "r²SCAN+rVV10 relaxation, 3 runs (9 atoms): from 11 s (48 k-points, 6 steps) to 14 s (4×4×4 k-mesh, 8 steps) on 4 vCPUs (AMD EPYC), summing to 36 s.", "r²SCAN+rVV10 relaxation (9 atoms, 288 k-points, 2 steps): 7 s on 16 vCPUs (AMD EPYC).", "r²SCAN+rVV10 single point with band energies, 2 runs (9 atoms, 4×4×4 k-mesh): 10 s (bands at 16 k-points) and 25 s (bands at 79 k-points) on 4 vCPUs.", "r²SCAN+rVV10+SOC single point with band energies (9 atoms, 48 k-points, bands at 10 k-points): 8 s on 16 vCPUs (AMD EPYC).", "Together these used 11 vCPU-minutes."]}}